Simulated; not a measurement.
{"formula": "SrFeF5", "space_group": "C2/c", "property": "effective masses", "method": {"name": "r²SCAN+U without spin–orbit coupling or phonons, as the bare bands' conductivity masses, averaged over each edge's carriers at 300 K", "program": "The DFT code and BoltzTraP2 26.3.1"}, "notes": ["A carrier's mass is the harmonic mean over directions.", "The distance to the next band is the least at one k-point, among the states within 0.1 eV of the edge.", "The moments are held in their order, which a real crystal may have lost at 300 K. Another order, even of nearly the same energy, can halve or double a heavy mass.", "Values are capped at 50 mₑ. A heavier mass is only rough, and the interpolation's noise can make it far too light.", "These masses can depend strongly on the U, and with the same U two codes differed by a quarter in one of our tests. Real carriers in such a crystal may hop as small polarons, which are left out.", "Coordinates of k are in the reciprocal axes of the conventional cell.", "The remaining notes are on the crystal's structure and ground state.", "In our tests on five chlorides and bromides, the gap in r²SCAN with a U was up to 1.5 eV too narrow. We have tested no fluoride, whose gap may be several eV too narrow.", "r²SCAN+U can choose the wrong magnetic order, or give one to a crystal that really has none."], "caution": "Some of these results are doubtful; see the notes after them.", "values": {"electron_mass_mₑ": "over 50", "electron_masses_by_direction_mₑ": {"along c": "over 50", "along b": "over 50", "normal to the bc plane": "over 50"}, "electron_density_of_states_mass_mₑ": 40, "effective_density_of_conduction_states_at_300_K_per_cm3": 6.4e+21, "conduction_bottom_at": "zone-boundary point k = (0.5, 0.5, −0.5)", "distance_to_the_next_conduction_band_of_its_spin_eV": 0.13, "hole_mass_mₑ": 8.6, "hole_masses_by_direction_mₑ": {"along b": 3.0, "normal to the bc plane": "over 50", "along c": "over 50"}, "hole_density_of_states_mass_mₑ": 16, "effective_density_of_valence_states_at_300_K_per_cm3": 1.6e+21, "valence_top_at": "zone-boundary point k = (0.5, 0.5, −0.5)", "distance_to_the_next_valence_band_of_its_spin_eV": 0.74}, "structure": {"cell": {"a": 9.372, "b": 6.726, "c": 7.866, "beta": 114.91}, "sites": [["Sr", "4e", 0, 0.4533, 0.25], ["Fe", "4a", 0, 0, 0], ["F", "4e", 0, 0.064, 0.25], ["F", "8f", 0.0113, 0.2866, 0.9729], ["F", "8f", 0.2209, 0.0184, 0.613]], "relaxed_in": "r²SCAN+U (U = 2.5 eV on Fe)", "starting_structure": "a calculated one from the Alexandria database"}, "ground_state": {"method": "r²SCAN+U", "program": "dft", "energy_above_hull_meV_per_atom": 32, "magnetic_order": "antiferromagnetic"}, "notes_on_the_results": {"notes": ["Electrons, whose edge lies at the zone-boundary point k = (0.5, 0.5, −0.5): 210 mₑ along c, 2000 along b and over 100000 normal to the bc plane, with a harmonic mean of 560. Their density-of-states mass, with all bands and valleys, is 40.2 mₑ. At the edge's own wavevector, the next band of its spin lies 0.14 eV higher. Among the states within 0.1 eV of the edge, that vertical distance falls to about 0.13 eV.", "Holes, whose edge lies at the zone-boundary point k = (0.5, 0.5, −0.5): 3.02 mₑ along b, 63 normal to the bc plane and 310 along c, with a harmonic mean of 8.56. Their density-of-states mass, with all bands and valleys, is 15.9 mₑ. At the edge's own wavevector, the next band of its spin lies 0.82 eV lower. Among the states within 0.1 eV of the edge, that vertical distance falls to about 0.74 eV.", "The remaining notes are on the crystal's structure and ground state.", "The crystal lies 32 meV per atom above another structure of this formula, a measured one (COD 1525539) in space group P2_1/c."], "on_the_method": {"known_error": "We have no test on magnets or on bands as narrow as its electrons' and holes', whose masses depend strongly on the functional and the U, and whose real carriers often hop as small polarons."}}, "run_times": {"this_property": ["r²SCAN+U single point with band energies, 4 runs (14 atoms, 196 k-points, spin-polarised): from 28 s (bands at 123 k-points) to 33 s (bands at 320 k-points) on 16 vCPUs (AMD EPYC), summing to 2.0 min.", "BoltzTraP2, band interpolation and Boltzmann transport (14 atoms, 8 bands, 379 irreducible k-points): 7 s on 4 vCPUs (AMD EPYC).", "Together these used 33 vCPU-minutes."]}}